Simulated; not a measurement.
{"formula": "MnAl2", "space_group": "Cmcm", "property": "altermagnetism and spin splitting", "method": {"name": "r²SCAN", "program": "dft", "known_error": "Its classing of a given order agreed with a second analysis for all 137 antiferromagnets in our tests, so it is as sure as the calculated order and structure."}, "notes": ["These values belong to the calculated collinear order, which may well not be the real one, and another order would have others.", "The remaining notes are on the crystal's structure and ground state.", "r²SCAN can give a metal moments that are too large, or that the real one lacks, and can choose the wrong order."], "structure": {"cell": {"a": 3.745, "b": 12.027, "c": 3.76}, "sites": [["Mn", "4c", 0, 0.089, 0.25], ["Al", "4c", 0, 0.4238, 0.25], ["Al", "4c", 0, 0.7497, 0.25]], "relaxed_in": "r²SCAN", "starting_structure": "a calculated one from the Alexandria database"}, "values": {"is_altermagnet": false, "largest_spin_moment_within_a_sphere_μB": 2.96}, "ground_state": {"method": "r²SCAN", "program": "dft", "energy_above_hull_meV_per_atom": 0, "magnetic_order": "antiferromagnetic"}, "notes_on_the_results": {"notes": ["In the calculated order, spins are parallel out to 3.75 Å, and opposed in half of the Mn–Mn pairs at 4.70 Å and in none at 5.31 Å. The real crystal's pattern can be another.", "It isn't an altermagnet, since a translation takes one spin's atoms to the other's, which makes the two spins' bands the same at every k-point. None of the orders that were searched is one."]}}